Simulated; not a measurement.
{"formula": "Ti2VNi12Al", "space_group": "P-6m2", "property": "relaxed structure and formation energy", "method": {"name": "r²SCAN", "program": "dft", "known_error": "On alloys and other crystals with few anions or none in our tests, it missed measured formation enthalpies by 0.05 eV per atom and volumes by 1.5% on average. Its competing phases and elements may have used any of our builds. Put on one zero, their energies agreed within 0.13 meV per atom in nine of ten, but about one magnetic run in fifty ended in another state."}, "notes": ["A learned potential took the relaxation's first steps, and DFT finished it. No distortion of lower symmetry was looked for, except any that an order of spins or orbitals brings, so the crystal may be unstable against one.", "The hull is built from a list of measured and predicted phases of these elements, in the same method. Most of those were relaxed by a learned potential and then loosely by DFT, which in a few left the potential's cell as it was.", "In our tests the cohesive energies of 22 transition metals missed by 0.4 eV per atom on average, and a compound carries its elements' errors in proportion.", "The states at the Fermi level are averaged over about 0.1 eV.", "A label such as Ni1 counts that element's sites, in the structure's order.", "Our list of phases has no other structure of this formula, so none was compared."], "structure": {"cell": {"a": 5.019, "c": 8.161}, "sites": [["Ti", "2g", 0, 0, 0.251], ["V", "1c", "1/3", "2/3", 0], ["Ni", "3j", 0.828, 0.172, 0], ["Ni", "3k", 0.1721, 0.8279, 0.5], ["Ni", "6n", 0.4982, 0.5018, 0.2467], ["Al", "1f", "2/3", "1/3", 0.5]], "relaxed_in": "r²SCAN", "before_relaxation": {"source": "a calculated one, made by putting other elements into a structure from the Materials Project or the Crystallography Open Database and relaxing it with the learned potential PET-OMat", "space_group": "P-6m2", "cell": {"a": 5.062, "c": 8.24}, "sites": [["Ti", "2g", 0, 0, 0.2519], ["V", "1c", "1/3", "2/3", 0], ["Ni", "3j", 0.8284, 0.1716, 0], ["Ni", "3k", 0.1719, 0.8281, 0.5], ["Ni", "6n", 0.4982, 0.5018, 0.2467], ["Al", "1f", "2/3", "1/3", 0.5]]}}, "values": {"formation_energy_eV_per_atom": -0.402, "energy_above_hull_meV_per_atom": 5, "cohesive_energy_eV_per_atom": 4.99, "band_gap_eV": 0.0, "states_at_fermi_level_per_eV_per_atom": 0.18, "unenhanced_sommerfeld_coefficient_mJ_per_K2_per_mol_of_atoms": 0.43, "density_g_per_cm3": 8.19, "volume_Å3_per_atom": 11.13, "magnetic_order": "none", "dimensions_of_bonding": 3, "is_polar": false, "nearest_neighbours_Å": {"Ni–Ni": 2.43, "V–Ni": 2.47, "Ni–Al": 2.51, "Ti–Ni": 2.51}, "neighbours": {"Ti": "12 Ni (6 at 2.51, 3 at 2.52 and 3 at 2.54 Å) [cuboctahedron]", "V": "12 Ni (6 at 2.47 and 6 at 2.51 Å) [anticuboctahedron]", "Ni1": "8 Ni (2 at 2.43, 4 at 2.47 and 2 at 2.59 Å), 2 V at 2.51 Å and 2 Ti at 2.54 Å [anticuboctahedron]", "Ni2": "8 Ni (2 at 2.43, 4 at 2.51 and 2 at 2.59 Å), 2 Al at 2.51 Å and 2 Ti at 2.52 Å [anticuboctahedron]", "Ni3": "1 V at 2.47 Å, 8 Ni at 2.47 to 2.54 Å, 2 Ti at 2.51 Å and 1 Al at 2.53 Å [cuboctahedron]", "Al": "12 Ni (6 at 2.51 and 6 at 2.53 Å) [anticuboctahedron]"}, "shortest_distances_of_other_pairs_Å": {"Ti–Al": 3.54, "Ti–V": 3.55}, "lowest_mixture_of_other_formulas": [{"formula": "TiNi3", "space_group": "P6_3/mmc", "share_of_atoms": 0.5, "formation_energy_eV_per_atom": -0.465, "structure_is_from": "the Materials Project"}, {"formula": "VNi6Al", "space_group": "P4/mmm", "share_of_atoms": 0.5, "formation_energy_eV_per_atom": -0.349, "structure_is_by_analogy": true}], "energy_above_that_mixture_meV_per_atom": 5}, "notes_on_the_results": {"notes": ["The formation energy is relative to ω-Ti (lower in r²SCAN than its usual form), bcc V, ferromagnetic fcc Ni and fcc Al.", "No lower state came from starting with parallel or opposed spins.", "It has no gap, as the valence and conduction bands overlap, by at least 0.26 eV."]}, "run_times": {"relaxation_and_ground_state": ["The learned potential PET-OMat, first guess at the structure, which DFT may not use (16 atoms): 10 s on 4 vCPUs (AMD EPYC).", "r²SCAN single point, 2 runs (16 atoms): 25 s (75 k-points, spin-polarised) and 26 s (600 k-points) on 4 vCPUs.", "r²SCAN relaxation (16 atoms, 320 k-points, 5 steps): 12 s on 16 vCPUs (AMD EPYC).", "r²SCAN single point, 6 runs (16 atoms, light settings): from 11 s (320 k-points) to 36 s (320 k-points, spin-polarised) on 4 vCPUs (AMD EPYC), summing to 2.1 min.", "r²SCAN single point, 3 runs (32 atoms, spin-polarised, light settings): from 29 s (192 k-points) to 63 s (256 k-points) on 16 vCPUs (AMD EPYC), summing to 2.4 min.", "r²SCAN single point with band energies, 2 runs (16 atoms, 320 k-points): 19 s (bands at 19 k-points) and 2.1 min (bands at 125 k-points) on 4 vCPUs.", "r²SCAN single point with band energies (16 atoms, 320 k-points, bands at 328 k-points): 4 s on one H100 GPU.", "Together these used 64 vCPU-minutes and 4 s of an H100."]}}